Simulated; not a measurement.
{"formula": "CdSiP2", "space_group": "I-42d", "property": "the gap in a hybrid whose exact exchange follows the crystal's screening at every distance", "method": {"name": "a range-separated dielectric-dependent hybrid, starting from the crystal as relaxed in r²SCAN", "program": "dft", "run_in": "DD-RSH-CAM with spin–orbit coupling", "in_general": "DD-RSH-CAM (Chen et al., 2018, Phys. Rev. Materials 2, 073803) has full exact exchange at short range, and at long range a share 1/ε∞, by r²SCAN. Elements beyond Ni bring spin–orbit coupling, except beside some lanthanides. Zero-point motion is omitted. On 37 semiconductors without O or Cu, at measured cells, its mean error was 0.16 eV, and plain HSE06's 0.22. Many oxides' gaps are 0.5 to 1 eV too wide. The DFT code gives the permittivity, the screening and the levels. Our own scripts fit the range, and find the band edges, taking levels between the k-mesh's points from a like hybrid of shorter range."}, "notes": ["The DFT code calculated the crystal as relaxed in r²SCAN, with no atom moved, and made its orbitals self-consistent in the dielectric-dependent hybrid DD-RSH-CAM. Here its share of exact exchange falls from 100% at short range to 10.4% at long range, and the rest is PBE's. The share is half way down when two electrons are 0.38 Å apart."], "structure": {"cell": {"a": 5.696, "c": 10.476}, "sites": [["Cd", "4a", 0, 0, 0], ["Si", "4b", 0, 0, 0.5], ["P", "8d", 0.2963, 0.25, 0.125]], "relaxed_in": "r²SCAN", "starting_structure": "a calculated one from the Open Quantum Materials Database"}, "values": {"band_gap_by_DD-RSH-CAM_in_eV": 2.04, "excess_of_the_least_direct_gap_over_the_band_gap_by_DD-RSH-CAM_in_eV": 0, "electronic_permittivity_by_r²SCAN": 9.61, "inverse_range_of_the_screening_in_Å⁻¹": 1.24}, "notes_on_the_results": {"notes": ["The share at long range is the inverse of the electronic permittivity, which by perturbation theory in r²SCAN is 9.61, the mean of the principal values 9.41, 9.71 and 9.71.", "The inverse range, μ = 1.24 Å⁻¹, is fitted to the screening, as calculated at 714 wavevectors in the random-phase approximation on r²SCAN's bands.", "Band gap in DD-RSH-CAM, with spin–orbit coupling: 2.04 eV, direct, at Γ. Without the coupling the band gap is 2.05 eV."]}, "run_times": {"this_calculation": ["r²SCAN DFPT permittivity and Born charges with their ground state (8 atoms, 5×5×5 k-mesh, 6×6×6 k-mesh for the field's response in a reduced basis): 2.0 min on 16 vCPUs (Intel Xeon).", "RPA@r²SCAN dielectric matrix at one q-point with its ground state (8 atoms, 4 k-points, 709 empty bands, 150 eV screening cutoff): 8 s on 16 vCPUs (AMD EPYC).", "DD-RSH-CAM single point (8 atoms, 75 k-points): 27 s on 16 vCPUs (AMD EPYC).", "DD-RSH-CAM's screened stand-in single point with band energies (8 atoms, 75 k-points, bands at 3 k-points): 28 s on 16 vCPUs (AMD EPYC).", "r²SCAN+SOC single point with band energies (8 atoms, 32 k-points, with a search for the band edges over many further k-points): 51 s on 16 vCPUs (AMD EPYC).", "DD-RSH-CAM+SOC single point (8 atoms, 75 k-points): 2.1 min on 16 vCPUs (AMD EPYC).", "Together these used 97 vCPU-minutes."]}}